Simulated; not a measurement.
{"material": "amorphous Si₀.₉Y₀.₁O₁.₉₅ on Ge", "family": "amorphous insulators on silicon, germanium and other cubic channels", "design": {"channel": "Ge", "host": "Si", "guest": "Y", "share": 0.1, "nitrogen": 0}, "what": "one periodic stack of amorphous Si₀.₉Y₀.₁O₁.₉₅ and Ge(001), with two interfaces", "formula": "Y4Ge88O104Si41", "method": "A stack is periodic, with two abrupt interfaces on Ge(001), and has no native oxide, interlayer, hydrogen or fixed charge. The insulator has just enough extra anions to take the electrons of the faces' cut bonds. The insulator was melted and quenched between the faces by the learned potential PET-MAD, with every mass set to 25 u, under restraints that keep the channel whole, its back bonds free of anions, the anions apart and the film unpolarised. Then r²SCAN relaxed it for up to about eight steps at one k-point, with the channel's inner planes held, and lined up the two sides by the potentials at their atoms. The insulator's edges are medians over 6 cells of the glass alone, which PET-MAD quenched and r²SCAN relaxed. They are from PBE0 with 1/ε∞ of exact exchange, in one snapshot of PET-MAD's zero-point and 300 K vibrations. The channel's edges are HSE06's at r²SCAN's lattice, with the valence edge raised as spin–orbit coupling raises r²SCAN's. The code is our DFT code, but for the channel's lattice and spin–orbit shift and the glass's ε∞, which are VASP's.", "check_against_measurements": {"summary": "This method failed its check, against internal photoemission from one group on 12 channels and photoemission from seven groups on silicon. Between channels, a change in the insulator's conduction edge over the channel's valence edge was 0.68 eV off (root mean square), where 0.5 was allowed and predicting no change gives 0.70. A change of insulator was 0.69 eV off for electrons, against 0.64, and 0.87 for holes, against 0.92. Without silica, both were about twice as far off as predicting no change. Against internal photoemission, the conduction edges of insulators other than silica lay 0.5 eV too low on silicon, on average, and 0.5 eV too high on germanium. Barriers for holes were 0.7 eV too high on average, and Al₂O₃'s and HfO₂'s on silicon 0.9 to 2.3 eV too high. Nine of the alloy channels weren't compared, SiGe among them. The channel's gap, which the barrier for electrons subtracts, is unchecked, as are the density, the permittivity and the bonds.", "properties": {}}, "caveats": ["The potential feels no long-range field, and it sets where the ions near the interface end up, and so the interface's dipole. Melting eight pairs again in r²SCAN moved their mean barriers by up to 0.7 eV, and the standard errors leave that out.", "A stack has a gap if r²SCAN gives it over 0.3 eV at its one k-point. The others are averaged in, and the mean is unsound if they are the majority.", "By our own rule, a cell is partly crystallised if its cations' strongest Bragg peak is over half a perfect crystal's. Glassy ones have 0.15 to 0.4 of it, and some lie between.", "The hybrid's gaps of these glasses can miss those of real films by about 2 eV either way. Silica's is 9.9 eV against a measured 8.9 (Afanas'ev and Stesmans, 2000)."], "this_stack": {"electron_barrier_ev": 4.287, "hole_barrier_ev": 3.951, "r2scan_gap_at_one_k_point_ev": 0.709}, "mean_of_all_stacks": {"electron_barrier_ev": 4.234, "hole_barrier_ev": 4.007, "percent_with_a_gap": 60.0}, "partly_crystallised": false, "strongest_bragg_peak_of_the_cations": 0.173, "mean_atom_of_the_channel_faces": {"bonds_to_insulator_anions": 2.0, "bonds_to_insulator_cations": 0.0, "bonds_along_the_face": 0.125, "share_with_under_four_bonds": 0.0}, "largest_force_left_ev_angstrom": 0.04, "quench_ps": 13.8, "structure_from_learned_potential": {"lattice_angstrom": [[11.361, 0.0, 0.0], [0.0, 11.361, 0.0], [0.0, 0.0, 32.608]], "sites_fractional": [["Ge", 0.031, 0.0199, 0.431], ["Ge", 0.2289, 0.233, 0.4408], ["Ge", 0.9819, 0.4583, 0.4347], ["Ge", 0.2557, 0.767, 0.4408], ["Ge", 0.4857, 0.9603, 0.4408], ["Ge", 0.7627, 0.2723, 0.4312], ["Ge", 0.5118, 0.5434, 0.4418], ["Ge", 0.7375, 0.7364, 0.429], ["Ge", 0.1228, 0.3568, 0.3904], ["Ge", 0.3707, 0.1174, 0.3982], ["Ge", 0.14, 0.8842, 0.3891], ["Ge", 0.3636, 0.6237, 0.3944], ["Ge", 0.6147, 0.3873, 0.3953], ["Ge", 0.8735, 0.1226, 0.3924], ["Ge", 0.6182, 0.8677, 0.3888], ["Ge", 0.8858, 0.619, 0.3937], ["Ge", 0.9945, 0.2439, 0.3469], ["Ge", 0.2606, 0.0061, 0.3468], ["Ge", 0.0055, 0.751, 0.3503], ["Ge", 0.244, 0.4946, 0.3501], ["Ge", 0.4971, 0.2478, 0.3528], ["Ge", 0.7471, 0.9987, 0.3492], ["Ge", 0.4901, 0.7442, 0.3479], ["Ge", 0.7496, 0.5029, 0.3499], ["Ge", 0.125, 0.125, 0.3048], ["Ge", 0.375, 0.375, 0.3048], ["Ge", 0.125, 0.625, 0.3048], ["Ge", 0.375, 0.875, 0.3048], ["Ge", 0.625, 0.125, 0.3048], ["Ge", 0.875, 0.375, 0.3048], ["Ge", 0.625, 0.625, 0.3048], ["Ge", 0.875, 0.875, 0.3048], ["Ge", 0.0, 0.0, 0.2613], ["Ge", 0.25, 0.25, 0.2613], ["Ge", 0.0, 0.5, 0.2613], ["Ge", 0.25, 0.75, 0.2613], ["Ge", 0.5, 0.0, 0.2613], ["Ge", 0.75, 0.25, 0.2613], ["Ge", 0.5, 0.5, 0.2613], ["Ge", 0.75, 0.75, 0.2613], ["Ge", 0.125, 0.375, 0.2177], ["Ge", 0.375, 0.125, 0.2177], ["Ge", 0.125, 0.875, 0.2177], ["Ge", 0.375, 0.625, 0.2177], ["Ge", 0.625, 0.375, 0.2177], ["Ge", 0.875, 0.125, 0.2177], ["Ge", 0.625, 0.875, 0.2177], ["Ge", 0.875, 0.625, 0.2177], ["Ge", 0.0, 0.25, 0.1742], ["Ge", 0.25, 0.0, 0.1742], ["Ge", 0.0, 0.75, 0.1742], ["Ge", 0.25, 0.5, 0.1742], ["Ge", 0.5, 0.25, 0.1742], ["Ge", 0.75, 0.0, 0.1742], ["Ge", 0.5, 0.75, 0.1742], ["Ge", 0.75, 0.5, 0.1742], ["Ge", 0.125, 0.125, 0.1306], ["Ge", 0.375, 0.375, 0.1306], ["Ge", 0.125, 0.625, 0.1306], ["Ge", 0.375, 0.875, 0.1306], ["Ge", 0.625, 0.125, 0.1306], ["Ge", 0.875, 0.375, 0.1306], ["Ge", 0.625, 0.625, 0.1306], ["Ge", 0.875, 0.875, 0.1306], ["Ge", 0.9998, 0.0001, 0.0863], ["Ge", 0.2571, 0.2434, 0.0885], ["Ge", 0.013, 0.4932, 0.0883], ["Ge", 0.2502, 0.7461, 0.0857], ["Ge", 0.5049, 0.9991, 0.0853], ["Ge", 0.7547, 0.2421, 0.0862], ["Ge", 0.5061, 0.499, 0.0878], ["Ge", 0.758, 0.7493, 0.0862], ["Ge", 0.1508, 0.3793, 0.0456], ["Ge", 0.3788, 0.1252, 0.0419], ["Ge", 0.1299, 0.8793, 0.0435], ["Ge", 0.3839, 0.625, 0.0442], ["Ge", 0.6268, 0.3666, 0.0447], ["Ge", 0.8913, 0.1333, 0.0406], ["Ge", 0.6441, 0.8845, 0.0435], ["Ge", 0.8887, 0.6143, 0.0457], ["Ge", 0.0333, 0.2584, 0.0013], ["Ge", 0.2286, 0.0233, 0.0006], ["Ge", 0.0102, 0.797, 0.9865], ["Ge", 0.316, 0.4586, 0.0029], ["Ge", 0.4618, 0.2918, 0.0045], ["Ge", 0.7858, 0.9893, 0.9975], ["Ge", 0.5196, 0.751, 0.0064], ["Ge", 0.7879, 0.4618, 0.0086], ["O", 0.9159, 0.1772, 0.9213], ["O", 0.3038, 0.5862, 0.6835], ["Si", 0.9839, 0.1695, 0.7034], ["Si", 0.0531, 0.7814, 0.6109], ["Si", 0.7973, 0.6854, 0.875], ["O", 0.1755, 0.7503, 0.4866], ["O", 0.0013, 0.6562, 0.7858], ["Si", 0.785, 0.0215, 0.5539], ["O", 0.9161, 0.0868, 0.6704], ["Si", 0.0062, 0.5517, 0.748], ["O", 0.7468, 0.1102, 0.8698], ["O", 0.5166, 0.7395, 0.8366], ["O", 0.9271, 0.5309, 0.5437], ["Si", 0.6513, 0.7778, 0.5675], ["O", 0.4122, 0.1254, 0.7569], ["O", 0.1493, 0.5627, 0.9003], ["O", 0.09, 0.6071, 0.713], ["O", 0.3898, 0.8682, 0.8933], ["Si", 0.2732, 0.8453, 0.7509], ["O", 0.118, 0.1905, 0.6877], ["Si", 0.3525, 0.9827, 0.8662], ["O", 0.2892, 0.7118, 0.9425], ["Si", 0.9594, 0.0277, 0.7866], ["O", 0.7698, 0.8329, 0.4702], ["Si", 0.3476, 0.8424, 0.9394], ["O", 0.3058, 0.4813, 0.9492], ["O", 0.7086, 0.2667, 0.928], ["O", 0.9159, 0.3854, 0.9926], ["O", 0.2712, 0.3604, 0.6732], ["O", 0.9906, 0.3728, 0.8833], ["O", 0.4051, 0.822, 0.4677], ["Y", 0.6167, 0.3557, 0.8127], ["O", 0.7848, 0.5305, 0.9579], ["O", 0.1159, 0.1212, 0.9872], ["O", 0.3969, 0.9792, 0.8184], ["O", 0.078, 0.3206, 0.9511], ["O", 0.0589, 0.5013, 0.4785], ["O", 0.7081, 0.3909, 0.6955], ["Si", 0.5772, 0.3199, 0.92], ["O", 0.1625, 0.2572, 0.613], ["Si", 0.3953, 0.2268, 0.5526], ["O", 0.8559, 0.0601, 0.5941], ["O", 0.0998, 0.3661, 0.5457], ["O", 0.4631, 0.1584, 0.5893], ["Si", 0.8187, 0.3888, 0.729], ["O", 0.6533, 0.9211, 0.8348], ["O", 0.3393, 0.3536, 0.5684], ["Si", 0.881, 0.6601, 0.5575], ["O", 0.4426, 0.5931, 0.4889], ["O", 0.5941, 0.9998, 0.7393], ["Si", 0.329, 0.4475, 0.7946], ["O", 0.3344, 0.1445, 0.6561], ["O", 0.7502, 0.7087, 0.8291], ["O", 0.2094, 0.9669, 0.8607], ["O", 0.5812, 0.4594, 0.9317], ["Si", 0.318, 0.0652, 0.7876], ["O", 0.7396, 0.6653, 0.5645], ["O", 0.9911, 0.8989, 0.6299], ["O", 0.4156, 0.8372, 0.7484], ["O", 0.5793, 0.8247, 0.6896], ["O", 0.9814, 0.6447, 0.9993], ["Si", 0.9939, 0.8311, 0.892], ["O", 0.3841, 0.578, 0.8028], ["O", 0.1233, 0.1202, 0.4576], ["O", 0.552, 0.0166, 0.4853], ["O", 0.911, 0.2888, 0.7113], ["O", 0.5491, 0.2415, 0.6589], ["Si", 0.6012, 0.1415, 0.5036], ["O", 0.2863, 0.446, 0.7475], ["O", 0.2611, 0.1728, 0.5452], ["Si", 0.5512, 0.8621, 0.7361], ["O", 0.639, 0.6325, 0.4503], ["O", 0.1289, 0.1778, 0.8885], ["Si", 0.6172, 0.8946, 0.6485], ["Si", 0.3366, 0.4557, 0.7014], ["O", 0.8692, 0.3648, 0.4549], ["Si", 0.1953, 0.7227, 0.5358], ["Si", 0.8896, 0.8691, 0.4941], ["Si", 0.1899, 0.6731, 0.6864], ["O", 0.3843, 0.102, 0.8883], ["O", 0.6325, 0.7893, 0.7675], ["O", 0.772, 0.3681, 0.7747], ["Si", 0.6561, 0.5757, 0.9412], ["O", 0.945, 0.6941, 0.5999], ["O", 0.2531, 0.1621, 0.8137], ["Si", 0.0269, 0.2592, 0.9093], ["O", 0.9216, 0.7576, 0.5231], ["Si", 0.0992, 0.052, 0.8657], ["Si", 0.2217, 0.2355, 0.6578], ["Si", 0.4707, 0.6051, 0.8416], ["Si", 0.0589, 0.4929, 0.528], ["O", 0.4276, 0.3465, 0.8028], ["Si", 0.7107, 0.0475, 0.8271], ["O", 0.5352, 0.0123, 0.6451], ["O", 0.1389, 0.713, 0.6423], ["O", 0.2025, 0.7734, 0.7872], ["O", 0.3368, 0.7358, 0.5412], ["O", 0.2367, 0.9813, 0.7587], ["Y", 0.3376, 0.2645, 0.8598], ["O", 0.6825, 0.663, 0.9042], ["O", 0.8687, 0.8607, 0.986], ["O", 0.5352, 0.2979, 0.8744], ["O", 0.225, 0.7965, 0.7079], ["O", 0.9934, 0.8955, 0.4617], ["O", 0.5901, 0.2455, 0.7376], ["O", 0.8741, 0.9971, 0.516], ["Y", 0.9843, 0.5137, 0.9365], ["O", 0.4779, 0.4284, 0.7013], ["O", 0.2898, 0.3264, 0.4741], ["Si", 0.205, 0.2929, 0.5672], ["O", 0.7276, 0.894, 0.5603], ["O", 0.883, 0.5184, 0.7259], ["Y", 0.0563, 0.5026, 0.8378], ["O", 0.5909, 0.7998, 0.6117], ["O", 0.5977, 0.6394, 0.9803], ["O", 0.5818, 0.5198, 0.8402], ["O", 0.854, 0.81, 0.89], ["O", 0.7424, 0.0428, 0.9489], ["O", 0.6841, 0.1154, 0.5429], ["O", 0.0261, 0.085, 0.8252], ["O", 0.4907, 0.2238, 0.5158], ["O", 0.0119, 0.9714, 0.894], ["Si", 0.4691, 0.1383, 0.6382], ["O", 0.1521, 0.59, 0.5447], ["O", 0.6821, 0.2056, 0.4704], ["Si", 0.637, 0.7883, 0.817], ["O", 0.4596, 0.8479, 0.9702], ["O", 0.2547, 0.9422, 0.9551], ["Si", 0.065, 0.778, 0.801], ["O", 0.0564, 0.7713, 0.8513], ["O", 0.042, 0.7672, 0.934], ["O", 0.1304, 0.8077, 0.5691], ["O", 0.5583, 0.7667, 0.5303], ["O", 0.048, 0.4452, 0.7758], ["Si", 0.441, 0.7251, 0.508], ["Si", 0.2815, 0.5888, 0.9162], ["O", 0.82, 0.0375, 0.7961], ["O", 0.9913, 0.0947, 0.7454], ["O", 0.7576, 0.9259, 0.6497], ["O", 0.9947, 0.8895, 0.7834], ["Si", 0.552, 0.123, 0.7585], ["O", 0.4857, 0.2585, 0.9523], ["O", 0.3874, 0.5904, 0.883], ["Si", 0.7776, 0.1458, 0.9166], ["Si", 0.5806, 0.3292, 0.6965], ["Si", 0.8813, 0.9902, 0.6369], ["O", 0.6145, 0.1366, 0.8045], ["O", 0.897, 0.5851, 0.8799], ["O", 0.2332, 0.4226, 0.831]]}, "structure_after_r2scan": {"lattice_angstrom": [[11.361, 0.0, 0.0], [0.0, 11.361, 0.0], [0.0, 0.0, 32.608]], "sites_fractional": [["Ge", 0.03, 0.0258, 0.4303], ["Ge", 0.2272, 0.2374, 0.4399], ["Ge", 0.981, 0.4617, 0.4328], ["Ge", 0.2526, 0.7714, 0.4393], ["Ge", 0.4856, 0.964, 0.4388], ["Ge", 0.7612, 0.2761, 0.4307], ["Ge", 0.5121, 0.5503, 0.4396], ["Ge", 0.7363, 0.7405, 0.4278], ["Ge", 0.122, 0.3588, 0.3897], ["Ge", 0.3689, 0.1196, 0.3987], ["Ge", 0.1378, 0.8892, 0.3887], ["Ge", 0.3601, 0.626, 0.3939], ["Ge", 0.6147, 0.3898, 0.3948], ["Ge", 0.8703, 0.1252, 0.3928], ["Ge", 0.6167, 0.8696, 0.388], ["Ge", 0.8853, 0.6232, 0.3939], ["Ge", 0.9939, 0.2441, 0.3465], ["Ge", 0.2618, 0.0075, 0.3463], ["Ge", 0.0058, 0.752, 0.3497], ["Ge", 0.2435, 0.4947, 0.349], ["Ge", 0.498, 0.2482, 0.3521], ["Ge", 0.7477, 0.9999, 0.3485], ["Ge", 0.4889, 0.7447, 0.3474], ["Ge", 0.7505, 0.5049, 0.3495], ["Ge", 0.125, 0.125, 0.3048], ["Ge", 0.375, 0.375, 0.3048], ["Ge", 0.125, 0.625, 0.3048], ["Ge", 0.375, 0.875, 0.3048], ["Ge", 0.625, 0.125, 0.3048], ["Ge", 0.875, 0.375, 0.3048], ["Ge", 0.625, 0.625, 0.3048], ["Ge", 0.875, 0.875, 0.3048], ["Ge", 0.0, 0.0, 0.2613], ["Ge", 0.25, 0.25, 0.2613], ["Ge", 0.0, 0.5, 0.2613], ["Ge", 0.25, 0.75, 0.2613], ["Ge", 0.5, 0.0, 0.2613], ["Ge", 0.75, 0.25, 0.2613], ["Ge", 0.5, 0.5, 0.2613], ["Ge", 0.75, 0.75, 0.2613], ["Ge", 0.125, 0.375, 0.2177], ["Ge", 0.375, 0.125, 0.2177], ["Ge", 0.125, 0.875, 0.2177], ["Ge", 0.375, 0.625, 0.2177], ["Ge", 0.625, 0.375, 0.2177], ["Ge", 0.875, 0.125, 0.2177], ["Ge", 0.625, 0.875, 0.2177], ["Ge", 0.875, 0.625, 0.2177], ["Ge", 0.0, 0.25, 0.1742], ["Ge", 0.25, 0.0, 0.1742], ["Ge", 0.0, 0.75, 0.1742], ["Ge", 0.25, 0.5, 0.1742], ["Ge", 0.5, 0.25, 0.1742], ["Ge", 0.75, 0.0, 0.1742], ["Ge", 0.5, 0.75, 0.1742], ["Ge", 0.75, 0.5, 0.1742], ["Ge", 0.125, 0.125, 0.1306], ["Ge", 0.375, 0.375, 0.1306], ["Ge", 0.125, 0.625, 0.1306], ["Ge", 0.375, 0.875, 0.1306], ["Ge", 0.625, 0.125, 0.1306], ["Ge", 0.875, 0.375, 0.1306], ["Ge", 0.625, 0.625, 0.1306], ["Ge", 0.875, 0.875, 0.1306], ["Ge", 0.9967, 0.0012, 0.0863], ["Ge", 0.2541, 0.2452, 0.0881], ["Ge", 0.0098, 0.4954, 0.0884], ["Ge", 0.2469, 0.7479, 0.0861], ["Ge", 0.5018, 0.0005, 0.0855], ["Ge", 0.7507, 0.2446, 0.086], ["Ge", 0.5032, 0.5009, 0.0877], ["Ge", 0.7543, 0.7529, 0.0861], ["Ge", 0.1429, 0.3794, 0.045], ["Ge", 0.3733, 0.1238, 0.0411], ["Ge", 0.1233, 0.8773, 0.043], ["Ge", 0.3763, 0.6245, 0.0445], ["Ge", 0.6181, 0.3656, 0.0437], ["Ge", 0.8841, 0.1327, 0.0403], ["Ge", 0.6359, 0.8832, 0.0425], ["Ge", 0.8797, 0.6122, 0.0464], ["Ge", 0.0252, 0.2577, 0.0013], ["Ge", 0.2202, 0.0225, 0.0003], ["Ge", 0.0003, 0.7936, 0.9864], ["Ge", 0.3072, 0.4593, 0.0032], ["Ge", 0.4511, 0.2923, 0.0041], ["Ge", 0.7772, 0.9886, 0.9975], ["Ge", 0.5088, 0.7498, 0.0062], ["Ge", 0.7793, 0.4617, 0.0087], ["O", 0.9017, 0.1733, 0.9207], ["O", 0.2883, 0.5815, 0.682], ["Si", 0.971, 0.1668, 0.7035], ["Si", 0.0439, 0.7817, 0.6093], ["Si", 0.7827, 0.6814, 0.8737], ["O", 0.1714, 0.7539, 0.4851], ["O", 0.987, 0.6546, 0.7843], ["Si", 0.7789, 0.0237, 0.5538], ["O", 0.9024, 0.0791, 0.6724], ["Si", 0.9899, 0.5495, 0.7468], ["O", 0.7324, 0.1037, 0.8693], ["O", 0.5012, 0.736, 0.8356], ["O", 0.9221, 0.5339, 0.5401], ["Si", 0.6449, 0.7797, 0.5654], ["O", 0.3966, 0.1229, 0.7564], ["O", 0.1368, 0.5587, 0.8994], ["O", 0.0743, 0.6017, 0.7113], ["O", 0.3789, 0.8675, 0.8931], ["Si", 0.2575, 0.8421, 0.7497], ["O", 0.1034, 0.1864, 0.6858], ["Si", 0.3387, 0.9795, 0.8654], ["O", 0.276, 0.711, 0.9413], ["Si", 0.9449, 0.0256, 0.7866], ["O", 0.7677, 0.8432, 0.4673], ["Si", 0.3351, 0.8414, 0.939], ["O", 0.2934, 0.482, 0.9496], ["O", 0.6946, 0.2627, 0.9265], ["O", 0.904, 0.3831, 0.9915], ["O", 0.2573, 0.3552, 0.6718], ["O", 0.9767, 0.3686, 0.8826], ["O", 0.4014, 0.8277, 0.4655], ["Y", 0.6027, 0.3528, 0.8121], ["O", 0.7726, 0.5309, 0.9581], ["O", 0.1078, 0.1208, 0.9873], ["O", 0.3803, 0.9747, 0.8173], ["O", 0.0655, 0.318, 0.9503], ["O", 0.06, 0.5038, 0.4765], ["O", 0.6932, 0.386, 0.6942], ["Si", 0.5634, 0.3168, 0.9193], ["O", 0.1526, 0.2529, 0.6108], ["Si", 0.3876, 0.2264, 0.551], ["O", 0.8467, 0.0614, 0.5949], ["O", 0.0949, 0.3698, 0.5443], ["O", 0.4514, 0.1543, 0.5877], ["Si", 0.8037, 0.3855, 0.7277], ["O", 0.6377, 0.9173, 0.8332], ["O", 0.3321, 0.3521, 0.568], ["Si", 0.8738, 0.6622, 0.5541], ["O", 0.4396, 0.5998, 0.4862], ["O", 0.5772, 0.9957, 0.7383], ["Si", 0.3146, 0.444, 0.7931], ["O", 0.3209, 0.1389, 0.6543], ["O", 0.7352, 0.7056, 0.8279], ["O", 0.1956, 0.9627, 0.8606], ["O", 0.5701, 0.4556, 0.9312], ["Si", 0.3019, 0.0618, 0.7866], ["O", 0.7321, 0.6666, 0.5609], ["O", 0.981, 0.8978, 0.6289], ["O", 0.3996, 0.833, 0.7464], ["O", 0.5659, 0.8214, 0.688], ["O", 0.9697, 0.6424, 0.9996], ["Si", 0.9801, 0.8247, 0.8919], ["O", 0.369, 0.5748, 0.8014], ["O", 0.1189, 0.1283, 0.4567], ["O", 0.5528, 0.0215, 0.4828], ["O", 0.8971, 0.2865, 0.71], ["O", 0.5346, 0.2373, 0.6575], ["Si", 0.5981, 0.1459, 0.5027], ["O", 0.2716, 0.4421, 0.7461], ["O", 0.2531, 0.1747, 0.5423], ["Si", 0.5356, 0.8577, 0.7345], ["O", 0.6425, 0.6322, 0.4492], ["O", 0.1142, 0.1729, 0.8887], ["Si", 0.6056, 0.8909, 0.647], ["Si", 0.3217, 0.4513, 0.6999], ["O", 0.8692, 0.3686, 0.4534], ["Si", 0.1905, 0.7265, 0.5343], ["Si", 0.8862, 0.8756, 0.4927], ["Si", 0.1745, 0.6686, 0.6852], ["O", 0.3706, 0.1001, 0.8866], ["O", 0.6159, 0.7841, 0.7661], ["O", 0.756, 0.3648, 0.7733], ["Si", 0.6434, 0.5727, 0.9408], ["O", 0.936, 0.6963, 0.5968], ["O", 0.2372, 0.1588, 0.8129], ["Si", 0.0126, 0.2557, 0.9091], ["O", 0.9154, 0.7601, 0.5202], ["Si", 0.0844, 0.0458, 0.8668], ["Si", 0.2084, 0.2303, 0.6561], ["Si", 0.455, 0.6017, 0.8404], ["Si", 0.0555, 0.4964, 0.526], ["O", 0.4136, 0.3437, 0.8015], ["Si", 0.6956, 0.0437, 0.8262], ["O", 0.5226, 0.008, 0.6432], ["O", 0.126, 0.7094, 0.6408], ["O", 0.1878, 0.7716, 0.7865], ["O", 0.3321, 0.7404, 0.5393], ["O", 0.2217, 0.9784, 0.7572], ["Y", 0.3229, 0.2622, 0.8586], ["O", 0.6689, 0.6579, 0.903], ["O", 0.8614, 0.8617, 0.9851], ["O", 0.5197, 0.2957, 0.8737], ["O", 0.2074, 0.7917, 0.7072], ["O", 0.9933, 0.9035, 0.462], ["O", 0.575, 0.2402, 0.7362], ["O", 0.8691, 0.001, 0.5162], ["Y", 0.9712, 0.5127, 0.9357], ["O", 0.4631, 0.4237, 0.7001], ["O", 0.288, 0.3312, 0.473], ["Si", 0.1977, 0.2927, 0.5656], ["O", 0.7231, 0.8953, 0.5598], ["O", 0.8664, 0.5161, 0.7247], ["Y", 0.042, 0.4964, 0.8366], ["O", 0.5822, 0.7975, 0.6095], ["O", 0.581, 0.6375, 0.9786], ["O", 0.5664, 0.5167, 0.8388], ["O", 0.8399, 0.8056, 0.889], ["O", 0.7289, 0.0406, 0.9491], ["O", 0.6779, 0.1173, 0.5425], ["O", 0.0082, 0.0774, 0.8268], ["O", 0.4844, 0.2242, 0.5147], ["O", 0.0009, 0.9644, 0.8962], ["Si", 0.456, 0.1336, 0.6365], ["O", 0.1476, 0.5936, 0.5432], ["O", 0.6795, 0.2161, 0.4711], ["Si", 0.6212, 0.7843, 0.8156], ["O", 0.4448, 0.8472, 0.9708], ["O", 0.2417, 0.9413, 0.9543], ["Si", 0.05, 0.7758, 0.8001], ["O", 0.0414, 0.7687, 0.8504], ["O", 0.0259, 0.7568, 0.9336], ["O", 0.1242, 0.8097, 0.568], ["O", 0.5531, 0.7745, 0.5276], ["O", 0.0304, 0.4425, 0.7747], ["Si", 0.4361, 0.7307, 0.5058], ["Si", 0.2682, 0.5868, 0.9158], ["O", 0.8047, 0.0351, 0.7949], ["O", 0.9806, 0.0982, 0.7469], ["O", 0.7459, 0.9224, 0.6487], ["O", 0.9801, 0.8874, 0.7822], ["Si", 0.5364, 0.1189, 0.7577], ["O", 0.4729, 0.2563, 0.9519], ["O", 0.3726, 0.5862, 0.8819], ["Si", 0.7634, 0.1414, 0.916], ["Si", 0.5656, 0.3244, 0.6952], ["Si", 0.8701, 0.9874, 0.6369], ["O", 0.599, 0.1327, 0.8037], ["O", 0.8823, 0.5807, 0.8784], ["O", 0.2183, 0.4194, 0.8292]]}, "definitions": "The barrier for holes is the channel's valence edge less the insulator's, and that for electrons is the insulator's conduction edge less the channel's. By our own rule, the glass's valence edge passes over one filled level for every 20 anions, which in oxides usually puts it 0.2 to 0.7 eV under the highest, and with nitrogen can put it further. Its conduction edge passes over up to as many empty levels that are spread over fewer than ten atoms.", "run_times": ["r²SCAN and HSE06 on the channel's crystal in our DFT code (8 atoms): 44 s on 16 vCPUs (Intel Xeon).", "melt, quench and vibrations of the glass with PET-MAD, 6 runs (115 atoms): 2,351 to 2,452 s each on 4 vCPUs (AMD EPYC).", "r²SCAN relaxation of the glass in our DFT code, 6 runs (115 atoms): 103 to 440 s each on 16 vCPUs (AMD EPYC).", "levels of the glass in our DFT code, once with HSE06 and twice with dielectric-dependent PBE0, 6 runs (115 atoms): 226 to 365 s each on 16 vCPUs (AMD EPYC).", "melt and quench of the insulator on the channel with PET-MAD, 10 runs (237 atoms): 557 to 1,557 s each on 16 vCPUs (AMD EPYC, Intel Xeon).", "r²SCAN relaxation of the stack in our DFT code, 10 runs (237 atoms): 223 to 497 s each on 16 vCPUs (AMD EPYC, Intel Xeon)."]}